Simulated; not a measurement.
{"formula": "LuFe6Ge6", "space_group": "P6/mmm", "property": "Bader charges", "method": {"name": "r²SCAN, with Bader's analysis of the density", "program": "our DFT code", "known_error": "In our tests on over 100 crystals, our DFT code's and VASP's mean charges of an element differed by 0.01 e in the median, and by about 0.3 e at most, in perchlorates, where our DFT code's match a calculation with all the electrons."}, "notes": ["Sites are numbered by element in the order of the structure's list, and are given only where an element's atoms differ by 0.05 e or more.", "A Bader charge is not an oxidation state: in a salt it's usually smaller, and in an alloy it also counts how the atoms share the space.", "Our own script averages the atoms' charges, and gives any maximum of the density on a bond between two like atoms of a non-metal or metalloid to those atoms.", "Electrons between the atoms, as in an electride, count as an atom's unless the density has a maximum there.", "The remaining notes are on the crystal's structure and ground state.", "r²SCAN can give a metal moments that are too large, or that the real one lacks, and can choose the wrong order."], "values": {"mean_charges_e": {"Lu": 1.57, "Fe": 0.14, "Ge": -0.4}, "charges_of_unlike_sites_e": {"Ge1": -0.67, "Ge2": -0.17, "Ge3": -0.37}, "mean_basin_volumes_Å3": {"Lu": 13.6, "Fe": 11.6, "Ge": 16.6}}, "structure": {"cell": {"a": 5.096, "c": 8.133}, "sites": [["Lu", "1a", 0, 0, 0], ["Fe", "6i", 0.5, 0, 0.2497], ["Ge", "2c", "1/3", "2/3", 0], ["Ge", "2d", "1/3", "2/3", 0.5], ["Ge", "2e", 0, 0, 0.3444]], "relaxed_in": "r²SCAN", "starting_structure": "a calculated one from the Materials Project"}, "ground_state": {"method": "r²SCAN", "program": "our DFT code", "energy_above_hull_meV_per_atom": 0, "magnetic_order": "antiferromagnetic"}, "run_times": {"this_property": ["Our DFT code, r²SCAN single point with Bader charges (13 atoms, 600 k-points, spin-polarised): 63 s on 16 vCPUs (AMD EPYC)."]}}